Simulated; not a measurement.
{"formula": "Ge2VSe4", "space_group": "R-3m", "property": "electric field gradients and quadrupole couplings", "method": {"name": "r²SCAN+rVV10", "program": "dft", "known_error": "In our tests on 74 crystals, none a known magnet or with a U, 83 quadrupole couplings lay typically 10% from the measured ones, but small ones can be far off, and in four salts with nearly degenerate d orbitals Fe's Mössbauer splittings were mostly 1.6 to 3 times too large."}, "notes": ["The gradients are for atoms at rest. Vzz is the tensor's principal value of largest size. A coupling is the size of eQVzz/h, for the isotope's tabulated quadrupole moment Q (Stone, IAEA, INDC(NDS)-0833, 2021). A site's number counts its element's sites in the structure's order.", "The gradients are those of the magnetic state, whose order, uneven filling of the orbitals or slight distortion can give a site a gradient or an asymmetry that the structure's symmetry forbids. Where it makes a site's atoms differ, the largest is given. An NQR line leaves out the hyperfine field of that order, which would split it.", "The remaining notes are on the crystal's structure and ground state.", "Without a U, r²SCAN+rVV10 can turn an insulating sulfide or selenide with moments into a metal, as r²SCAN did GaV₄S₈ in our tests, though most such metals had no gap in HSE06 either.", "r²SCAN+rVV10 can give a metal moments that are too large, or that the real one lacks, and can choose the wrong order."], "caution": "Some of these results are doubtful; see the notes after them.", "values": {"sites": {"Ge": {"Vzz_1e21_V_per_m2": -3.58, "asymmetry": 0.11, "isotope": "73Ge", "quadrupole_coupling_size_MHz": 17.0, "highest_NQR_line_MHz": 2.83}, "V": {"Vzz_1e21_V_per_m2": -4.15, "asymmetry": 0.15, "Vzz_axis": "at 71° to its shortest bond (to Se)", "isotope": "51V", "quadrupole_coupling_size_MHz": 5.22, "highest_NQR_line_MHz": 1.12}, "Se1": {"Vzz_1e21_V_per_m2": 1.0, "asymmetry": 0.43}, "Se2": {"Vzz_1e21_V_per_m2": 5.4, "asymmetry": 0.01}}}, "structure": {"cell": {"a": 3.657, "c": 39.89}, "sites": [["Ge", "6c", 0, 0, 0.241], ["V", "3a", 0, 0, 0], ["Se", "6c", 0, 0, 0.1273], ["Se", "6c", 0, 0, 0.3695]], "relaxed_in": "r²SCAN+rVV10", "starting_structure": "a calculated one from the Alexandria database"}, "ground_state": {"method": "r²SCAN+rVV10", "program": "dft", "energy_above_hull_meV_per_atom": 41, "magnetic_order": "antiferromagnetic"}, "notes_on_the_results": {"notes": ["By Löwdin's projections, V's d orbitals hold 3.72 electrons, and dxy + dx²−y² − (dxz + dyz)/2 − dz² is −0.26, with z along the axis of Vzz. These counts move charge from anions to cations, so they compare only between sites with like neighbours, and to about 0.03 electron. A positive imbalance makes Vzz more positive, but uneven p orbitals, which aren't counted, often outweigh it.", "At Ge, Se1 and Se2, a coarser mesh of k-points may change the gradient by up to a quarter, or by 0.04 × 10²¹ V/m² where it is small.", "The remaining notes are on the crystal's structure and ground state.", "A distortion to a lower symmetry strains the crystal by up to 0.8% and shifts atoms by up to 0.03 Å, which is averaged out in the structure that is given."]}, "run_times": {"this_property": ["r²SCAN+rVV10 single point with electric field gradients, 2 runs (14 atoms, spin-polarised): 89 s (320 k-points) and 2.6 min (648 k-points) on 16 vCPUs (AMD EPYC).", "r²SCAN+rVV10 single point (14 atoms, 320 k-points, spin-polarised): 92 s on 16 vCPUs (AMD EPYC).", "Together these used 90 vCPU-minutes."]}}